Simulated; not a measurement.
{"formula": "C19H14IN", "space_group": "P-1", "property": "band gap", "method": {"name": "HSE06, without phonons or spin–orbit coupling, but for the values that name the coupling", "program": "dft", "known_error": ""}, "notes": ["The change that spin–orbit coupling makes to the gap is from HSE06 made self-consistent with it.", "Coordinates of k are in the reciprocal axes of the conventional cell."], "values": {"band_gap_eV": 3.02, "gap_type": "direct", "valence_top_at": "zone-boundary point k = (0, 0.5, 0)", "conduction_bottom_at": "zone-boundary point k = (0, 0.5, 0)", "least_direct_gap_eV": 3.02, "band_gap_with_spin_orbit_eV": 3.02, "least_direct_gap_with_spin_orbit_eV": 3.02}, "structure": {"cell": {"a": 9.258, "b": 9.5, "c": 10.217, "alpha": 111.69, "beta": 115.79, "gamma": 93.29}, "sites": [["C", "2i", 0.0131, 0.227, 0.2901], ["C", "2i", 0.0525, 0.204, 0.8207], ["C", "2i", 0.049, 0.5415, 0.7427], ["C", "2i", 0.0406, 0.3452, 0.2489], ["C", "2i", 0.0818, 0.7507, 0.1597], ["C", "2i", 0.1038, 0.7798, 0.6594], ["C", "2i", 0.1137, 0.3094, 0.7807], ["C", "2i", 0.0999, 0.6188, 0.1858], ["C", "2i", 0.1721, 0.5485, 0.6961], ["C", "2i", 0.1945, 0.6694, 0.6532], ["C", "2i", 0.2419, 0.3182, 0.7406], ["C", "2i", 0.2669, 0.4337, 0.6975], ["C", "2i", 0.3319, 0.0815, 0.6187], ["C", "2i", 0.3433, 0.2041, 0.7539], ["C", "2i", 0.3363, 0.1054, 0.1847], ["C", "2i", 0.4344, 0.9806, 0.6373], ["C", "2i", 0.4416, 0.879, 0.0745], ["C", "2i", 0.4565, 0.2216, 0.9077], ["C", "2i", 0.4502, 1.0004, 0.2091], ["H", "2i", 0.0845, 0.1407, 0.2842], ["H", "2i", 0.1015, 0.1067, 0.8332], ["H", "2i", 0.1248, 0.8714, 0.6256], ["H", "2i", 0.1317, 0.3498, 0.2099], ["H", "2i", 0.159, 0.8061, 0.1287], ["H", "2i", 0.1854, 0.5485, 0.1773], ["H", "2i", 0.2431, 0.0648, 0.4981], ["H", "2i", 0.2863, 0.6763, 0.6155], ["H", "2i", 0.2066, 0.0368, 0.1026], ["H", "2i", 0.3476, 0.1871, 0.2989], ["H", "2i", 0.3532, 0.8632, 0.9544], ["H", "2i", 0.4246, 0.8867, 0.5304], ["H", "2i", 0.3639, 0.1741, 0.129], ["H", "2i", 0.4661, 0.3169, 1.0134], ["N", "2i", 0.0189, 0.4187, 0.7779], ["I", "2i", 0.4569, 0.4496, 0.6391]], "relaxed_in": "r²SCAN+rVV10", "starting_structure": "a measured one from the Crystallography Open Database"}, "ground_state": {"method": "r²SCAN+rVV10", "program": "dft", "energy_above_hull_meV_per_atom": 210, "band_gap_eV": 2.41, "band_gap_with_spin_orbit_eV": 2.41, "magnetic_order": "none"}, "notes_on_the_results": {"notes": ["The conduction bands are as low at a point near k = (0.28, −0.54, 0), to within 0.01 eV."]}, "run_times": {"this_property": ["HSE06 single point with band energies, 2 runs (70 atoms): 28 s (8 k-points, bands at 1 k-point) and 46 s (12 k-points, bands at 7 k-points) on 32 vCPUs (Intel Xeon).", "HSE06+SOC single point with band energies (70 atoms, 8 k-points, bands at 1 k-point): 4.2 min on 32 vCPUs (Intel Xeon).", "Together these used 2.9 vCPU-hours."]}}